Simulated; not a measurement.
{"formula": "AgGaTe2", "space_group": "I-42d", "property": "pair of antisites", "of": {"defect": "Ag and Ga on each other's sites", "charge": 0}, "method": {"name": "r²SCAN+rVV10 supercell, relaxed in a fixed cell", "program": "dft", "known_error": "It wasn't checked against measurement; in seven tests a larger cell changed it by up to 0.34 eV, and may change it by more where the two atoms aren't neighbours or leave their sites."}, "notes": ["Two nearby atoms of unlike elements, from among Ag, Ga and Te, were exchanged in a supercell of 64 atoms that repeats every 12.7 Å, and all atoms were relaxed in the fixed cell.", "Only the neutral defect was calculated, though in a crystal with a gap a charged one may cost less.", "The values leave out spin–orbit coupling.", "The remaining notes are on the crystal's structure and ground state.", "r²SCAN+rVV10 puts Cu's and Ag's filled d levels too high, so such a compound's gap is typically 0.6 to 1.1 eV too narrow, and can close.", "With spin–orbit coupling a gap in r²SCAN+rVV10 is usually too narrow, so it needn't be nearer the real one than the gap without."], "caution": "The crystal's structure or ground state is in some doubt; see the notes after the results.", "values": {"energy_to_exchange_two_nearby_atoms_eV": 1.13}, "structure": {"cell": {"a": 6.327, "c": 12.049}, "sites": [["Ag", "4a", 0, 0, 0], ["Ga", "4b", 0, 0, 0.5], ["Te", "8d", 0.2685, 0.25, 0.125]], "relaxed_in": "r²SCAN+rVV10", "starting_structure": "a measured one from the Crystallography Open Database"}, "ground_state": {"method": "r²SCAN+rVV10", "program": "dft", "energy_above_hull_meV_per_atom": 0, "magnetic_order": "none"}, "notes_on_the_results": {"notes": ["The cheapest pair that stays exchanged is Ag–Ga (4.47 Å), whose exchange takes 1.13 eV.", "The mean distance to the atoms that were nearest to each site goes from 2.77 to 2.68 Å with Ga on Ag's site (4 Te) and from 2.63 to 2.72 Å with Ag on Ga's site (4 Te).", "The crystal's gap in r²SCAN+rVV10 is 0.78 eV, and the swap leaves no level deep in it, and no free electrons or holes.", "A learned potential (PET-OMat) gave DFT its first guesses, and found no other low minimum by pushing the atoms around this pair, leaving aside any in which it goes back. Also relaxed: Ag–Ga (4.37 Å), 0.03 eV higher; Ga–Te (5.19 Å), 3.34 eV higher; Ga–Te (5.08 Å), 3.42 eV higher; Ga–Te (5.33 Å), 3.48 eV higher. Ga–Te (2.63 Å) doesn't count, since on relaxing one of the two atoms goes back to its own site. A further pair was relaxed only with that potential, which puts Ag–Te (2.77 Å) higher, though it can misrank them.", "The remaining notes are on the crystal's structure and ground state.", "Learned potentials relaxed some other structures of this formula and put them higher, and DFT didn't calculate them, so one may still be lower."]}, "run_times": {"this_property": ["The learned potential PET-OMat, relaxations of a supercell with an antisite pair, 2 runs (64 atoms): 43 s (4 defect positions) and 68 s (3 defect positions) on 16 vCPUs (Intel Xeon).", "r²SCAN+rVV10 relaxation in a fixed cell, 7 runs (64 atoms, 9 k-points): from 59 s (4 steps) to 4.5 min (14 steps) on 16 vCPUs, summing to 15 min.", "r²SCAN+rVV10 relaxation in a fixed cell (64 atoms, 9 k-points, 4 steps): 5 s on one H100 GPU.", "r²SCAN+rVV10 single point, 7 runs (64 atoms): from 6 s (9 k-points, spin-polarised) to 7 s (3×3×3 k-mesh) on one H100 GPU, summing to 45 s.", "r²SCAN+rVV10 single point, 10 runs (64 atoms): from 81 s (9 k-points, spin-polarised) to 2.9 min (3×3×3 k-mesh) on 16 vCPUs, summing to 17 min.", "r²SCAN+rVV10 single point (8 atoms, 72 k-points): 6 s on 4 vCPUs (AMD EPYC 9R45).", "Together these used 9.2 vCPU-hours and 50 s of an H100.", "Its runs, timed or not, include those on the perfect crystal."]}}